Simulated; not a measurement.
{"formula": "CaSc(BO3)2", "space_group": "R-3", "property": "magnetic ordering temperature, exchange couplings and magnons", "method": {"name": "r²SCAN linear response, with a classical Monte Carlo", "program": "The DFT code and UppASD 6.0.2"}, "notes": ["These values belong to the calculated collinear order, which may well not be the real one, and another order would have others.", "The spins are turned slightly, with all the electrons free to relax, and the energy is mapped on E = −Σ J e·e over pairs of unit vectors, so a positive J favours parallel spins.", "The Curie–Weiss temperature is much rougher than an ordering temperature, and can have the wrong sign where couplings compete.", "A coupling's neighbours are the number of such pairs that an atom of its first site has, on average.", "The remaining notes are on the crystal's structure and ground state.", "r²SCAN can give a metal moments that are too large, or that the real one lacks, and can choose the wrong order."], "caution": "Some of these results are doubtful; see the notes after them.", "values": {"curie_temperature_K": 76, "mean_field_temperature_K": 141, "curie_weiss_temperature_K": 141, "model_keeps_the_order": true, "magnon_bandwidth_meV": 642, "spin_wave_stiffness_meV_Å2": 376, "exchange_stiffness_pJ_per_m": 1.3, "mean_spins_with_what_they_induce_μB": {"O": 0.17}, "chief_couplings": [{"pair": "O–O", "distance_Å": 2.37, "neighbours": 2, "J_meV": 12.9}, {"pair": "O–O", "distance_Å": 2.93, "neighbours": 2, "J_meV": 0.8}, {"pair": "O–O", "distance_Å": 3.04, "neighbours": 1, "J_meV": 0.42}, {"pair": "O–O", "distance_Å": 3.04, "neighbours": 2, "J_meV": -0.07}, {"pair": "O–O", "distance_Å": 3.16, "neighbours": 1, "J_meV": 0.6}, {"pair": "O–O", "distance_Å": 3.25, "neighbours": 2, "J_meV": 1.2}, {"pair": "O–O", "distance_Å": 3.47, "neighbours": 2, "J_meV": -0.12}, {"pair": "O–O", "distance_Å": 4.21, "neighbours": 1, "J_meV": 1.6}, {"pair": "O–O", "distance_Å": 4.21, "neighbours": 2, "J_meV": 0.0}, {"pair": "O–O", "distance_Å": 4.9, "neighbours": 2, "J_meV": 0.5}, {"pair": "O–O", "distance_Å": 4.9, "neighbours": 2, "J_meV": -0.2}, {"pair": "O–O", "distance_Å": 4.9, "neighbours": 2, "J_meV": 0.1}, {"pair": "O–O", "distance_Å": 6.24, "neighbours": 2, "J_meV": 0.7}]}, "structure": {"cell": {"a": 4.898, "c": 16.322}, "sites": [["Ca", "3a", 0, 0, 0], ["Sc", "3b", 0, 0, 0.5], ["B", "6c", 0, 0, 0.2431], ["O", "18f", 0.0276, 0.2919, 0.244]], "relaxed_in": "r²SCAN", "starting_structure": "a calculated one from the Alexandria database"}, "ground_state": {"method": "r²SCAN", "program": "dft", "energy_above_hull_meV_per_atom": 113, "magnetic_order": "ferromagnetic", "kind_of_order_is_decided_in_this_method": false}, "repeats": [{"of": "the spins' linear response", "report": ["It gave no result. No other code that we have gives this response for a metal."]}], "notes_on_the_results": {"notes": ["No d or f shell in it has a moment of over 0.25 μB, so the model takes the atoms with the largest moments for its spins. Such moments needn't act as rigid spins, so its temperatures may be far off.", "An oxide or a halide without a gap is often a false metal, whose couplings can be far from the real crystal's.", "In this calculation it is a metal.", "All of one atom's couplings add up to: O +36.5 meV. The model fades them out between 12 and 24 Å, and each sum is of the faded ones, though the chief couplings are given whole.", "In the model this order is stable against every small turn, so no spiral, canting or other order lies lower.", "Moments this small change their size as they turn, which the model leaves out, so the temperatures may be wrong by a factor of two or more.", "The magnons are from linear spin-wave theory without anisotropy. Their stiffness is the geometric mean of three principal values that run from 160 to 580 meV Å². The higher magnons would be broadened by the electrons' spin flips. The model holds these small moments at a fixed size, so its magnons may be far off.", "The response is on a k-mesh of 800 points, with a smearing of 0.1 eV.", "A metal's distant couplings converge slowly. In our test on 142 metals of up to 16 atoms, by the force theorem, a k-mesh 1.5 times as fine, with the couplings faded out by 36 Å, changed the mean-field temperature by a median 1%. It changed those stiffnesses and magnon speeds that we would give as values by a median 3%, and one in ten by over 14%, and it reversed the order's stability against small turns in 9 of the metals.", "The remaining notes are on the crystal's structure and ground state.", "The magnetic order is undecided, since a rougher run with opposed spins, which are slight within the atomic spheres, ended near or below parallel spins and wasn't followed up.", "The crystal's carriers and moments are those of holes in its anions' p bands. A functional without exact exchange spreads such holes too far, and so can a hybrid on the same symmetric structure. A real crystal would probably trap them, on single anions or in bonds between two, and not be a magnetic metal."]}, "run_times": {"this_property": ["r²SCAN single point (10 atoms, 196 k-points, spin-polarised, light settings): 8 s on 4 vCPUs (AMD EPYC).", "r²SCAN single point with exchange couplings (10 atoms, 800 k-points, spin-polarised): 9.1 min on 8 vCPUs (Intel Xeon).", "UppASD, classical Heisenberg Monte Carlo temperature scan with the model's ground state and spin waves (6 spins and 9,174 couplings per cell, supercells of some thousands of spins): 5.0 min on 2 vCPUs (AMD EPYC).", "Together these used 83 vCPU-minutes."]}}